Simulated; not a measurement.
{"formula": "HfI4", "space_group": "C2/c", "property": "point defect", "of": {"defect": "interstitial H"}, "method": {"name": "HSE06 supercell at one k-point, with the atoms held where r²SCAN+rVV10 left them after a search in PBEsol, and corrected for its size", "program": "VASP 6.6.1, with our DFT code for the band gap and the permittivities, and pydefect 0.10.1 for the correction", "known_error": "Hydrogen's levels were 0.09 eV from measured ones on average in eight semiconductors."}, "notes": ["Charges from +1 to −1 were calculated, in a supercell of 60 atoms whose images lie 11.8 Å apart. There, at one mean-value k-point, away from Γ, VASP relaxed twelve defect structures with PBEsol, and then, with r²SCAN+rVV10, the best at each charge that the defect held. A relaxation stops, often at its first step in the second functional, once it is predicted to gain under 4 meV more in the first or 8 meV in the second, and that gain is counted. One that runs out of steps may have up to 50 meV left. The size correction (after Kumagai and Oba) uses a static permittivity of 5.5 to 9.0 by axis.", "Only its likeliest places were calculated, so a lower one may have been missed.", "The remaining notes are on the crystal's structure and ground state.", "The gap of a halide in r²SCAN+rVV10 is typically 25 to 35% too narrow, by our tests.", "With spin–orbit coupling a gap in r²SCAN+rVV10 is usually too narrow, so it needn't be nearer the real one than the gap without."], "caution": "Some of these results are doubtful; see the notes after them.", "values": {"stable_charges": null, "transition_levels": null}, "structure": {"cell": {"a": 11.801, "b": 11.813, "c": 12.918, "beta": 116.36}, "sites": [["Hf", "8f", 0.0772, 0.1385, 0.1248], ["I", "8f", 0.0535, 0.3658, 0.115], ["I", "8f", 0.0633, 0.1161, 0.6201], ["I", "8f", 0.1742, 0.1172, 0.37], ["I", "8f", 0.1898, 0.3759, 0.8645]], "relaxed_in": "r²SCAN+rVV10", "starting_structure": "a measured one from the Crystallography Open Database"}, "ground_state": {"method": "r²SCAN+rVV10", "program": "our DFT code", "energy_above_hull_meV_per_atom": 0, "magnetic_order": "none"}, "notes_on_the_results": {"notes": ["VASP then ran HSE06 on four of the defect's structures and on the perfect cell, with the atoms held. Those are the states that were stable in r²SCAN or might become so, and the hybrid hasn't tested any other charge. The valence-band top is the perfect cell's highest level, moved by r²SCAN's step from its k-point to the true top, and the gap of 2.9 eV is HSE06's by our DFT code. These values leave out spin–orbit coupling, which narrows the ground state's gap by 0.28 eV.", "Its levels in HSE06 aren't settled, since not every run finished soundly.", "Counting from the valence-band top, the study from r²SCAN+rVV10's energies, in the same gap, has (+1/−1) at 1.43 eV.", "These further numbers aren't settled. By HSE06's own states, at +1, 0 and −1, the metastable (0/−1) lies 0.66 eV above the valence-band top, and (+1/−1) lies 1.41 eV below the conduction-band bottom.", "The remaining notes are on the crystal's structure and ground state.", "The ground state's band edges weren't searched for again with spin–orbit coupling, so its gap with that may be too wide."]}, "run_times": {"this_property": ["Our DFT code, r²SCAN single point (20 atoms, 12 k-points): 16 s on 4 vCPUs (AMD EPYC).", "Our DFT code, r²SCAN single point (20 atoms, 75 k-points): 20 s on 16 vCPUs (AMD EPYC).", "Our DFT code, r²SCAN single point with band energies, 2 runs (20 atoms): 16 s (30 k-points, bands at 4 k-points) and 37 s (12 k-points, bands at 42 k-points) on 16 vCPUs.", "Our DFT code, r²SCAN single point with band energies (20 atoms, 12 k-points, bands at 5 k-points): 25 s on 4 vCPUs (AMD EPYC).", "Our DFT code, HSE06 single point with band energies (20 atoms, 12 k-points, bands at 1 k-point): 6.4 min on 32 vCPUs (Intel Xeon).", "Our DFT code, r²SCAN DFPT Γ-point phonons, permittivity and Born charges with their ground state (20 atoms, 24 k-points, further k-points of its own for the field's response): 4.4 min on 16 vCPUs (Intel Xeon).", "pydefect, finite-size charge corrections, 23 runs: 2 to 4 s each on 4 vCPUs, summing to 62 s.", "Its runs, timed or not, include those on the perfect crystal, and the semilocal search for the defect's structures."]}}